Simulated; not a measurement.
{"formula": "CsYCo2Br8", "space_group": "C2/m", "property": "refractive index and optical absorption", "method": {"name": "r²SCAN+U+rVV10 by independent particles, moved to HSE06's gap, without excitons, local fields, phonons or spin–orbit coupling", "program": "dft", "known_error": "We have no test on magnets, and in our tests on 54 other crystals with direct gaps over 1.2 eV, it missed the refractive index measured below the gap by 3% on average."}, "notes": ["In a magnet one shift for all transitions is crude, and those within an ion's own shell, which colour many such crystals, are missing.", "The onsets share the error of HSE06's gap. In our tests on 44 magnetic insulators of 3d metals, HSE06 missed the measured gap, mostly an edge of absorption, by 0.7 eV on average, and was usually too wide.", "The remaining notes are on the crystal's structure and ground state.", "In our tests on five chlorides and bromides, the gap in r²SCAN with a U was up to 1.5 eV too narrow.", "r²SCAN+U+rVV10 can choose the wrong magnetic order, or give one to a crystal that really has none."], "structure": {"cell": {"a": 10.993, "b": 7.597, "c": 10.036, "beta": 101.59}, "sites": [["Cs", "2a", 0, 0, 0], ["Y", "2c", 0, 0, 0.5], ["Co", "4i", 0.397, 0, 0.7105], ["Br", "4i", 0.2509, 0, 0.4929], ["Br", "4i", 0.3227, 0, 0.9143], ["Br", "8j", 0.041, 0.2535, 0.7072]], "relaxed_in": "r²SCAN+U+rVV10 (U = 2.3 eV on Co)", "starting_structure": "a calculated one from the Alexandria database"}, "values": {"refractive_index_at_long_wavelengths": 1.8, "electronic_permittivity": 3.24, "refractive_index_at_589_nm": 1.84, "refractive_index_at_589_nm_by_polarisation": {"along b": 1.82, "at 37° from a": 1.83, "at 25° from c": 1.87}, "birefringence_at_long_wavelengths": 0.04, "birefringence_at_589_nm": 0.046, "abbe_number": 26, "onset_of_direct_absorption_at_1_per_μm_eV": 3.81, "onset_above_band_gap_eV": 0.05, "onset_of_direct_absorption_at_10_per_μm_eV": 4.33, "direct_absorption_at_589_nm_per_μm": 0, "efficiency_of_an_ideal_solar_cell_0.5_μm_thick_by_direct_absorption_percent": 0.1}, "ground_state": {"method": "r²SCAN+U+rVV10", "program": "dft", "energy_above_hull_meV_per_atom": 78, "magnetic_order": "antiferromagnetic"}, "notes_on_the_results": {"notes": ["Every transition is moved up by 1.00 eV, which makes the least direct gap 3.78 eV, as in HSE06. The band gap in HSE06 is 3.76 eV, and without phonons nothing is absorbed between the two.", "The transition across r²SCAN+U+rVV10's least direct gap, at Γ, is forbidden or nearly so: its Kane energy 2|p|²/m is under 0.01 eV. The first transition at that point whose mean Kane energy is 1 eV or more lies 1.85 eV higher.", "Some polarisation reaches 1 per μm at 3.79 eV, and at 4.00 eV all of them do, a spread of 0.21 eV. The first polarisation lies nearly perpendicular to the bc plane and the last at 23° from a, 8° apart. In between, the strongest absorption falls back to 0.33 per μm, at 3.93 eV.", "Up to 11 eV, the mean ε₂, smoothed by 0.1 eV, has peaks of 0.87 at 4.6 eV, 2.4 at 6.1 eV, 2.5 at 6.6 eV and 3.8 at 9.7 eV."]}, "run_times": {"this_property": ["HSE06 single point with band energies (12 atoms, 18 k-points, bands at 5 k-points, spin-polarised): 72 s on 16 vCPUs (Intel Xeon).", "r²SCAN+U+rVV10 single point with independent-particle optics (12 atoms, 96 k-points, 48-point k-mesh for the optics, 141 bands, k·p interpolation between the k-points, spin-polarised): 84 s on 16 vCPUs (Intel Xeon).", "r²SCAN+U+rVV10 single point with independent-particle optics (12 atoms, 96 k-points, 1 k-point for the optics, 44 empty bands, spin-polarised): 81 s on 16 vCPUs (Intel Xeon).", "Together these used 63 vCPU-minutes."]}}